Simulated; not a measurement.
{"formula": "LaTiNbIr2", "space_group": "I-4m2", "property": "surface energy and work function", "of": {"face": "(0 0 1)", "terminations": ["Ir, with TiNb at 1.32 Å beneath it as cut", "La, with Ir at 1.34 Å beneath it as cut"]}, "method": {"name": "r²SCAN on a slab", "program": "dft", "known_error": "In our r²SCAN tests, work functions were 0.2 eV too low on average and up to 0.7 (37 faces of 16 crystals), and five elements' mean surface energies within 21% of measurement; compounds' are untested."}, "notes": ["The surface stress is rough: in our test on one face of a metal, it went from 0.8 to 1.9 N/m with the mesh and the thickness.", "The cut breaks 20.6 La–Ir (3.39 Å), 10.3 La–Nb (3.45 Å), 10.3 La–Ti (3.45 Å) and 5.1 Ir–Ir (2.67 Å) bonds per nm², for the two new faces together.", "The slab's two sides differ, so its energy and stress are their means, and any pair of numbers is in the order of the terminations.", "The slab is bare and stoichiometric. A learned potential (PET-OMat) chose its cut and starting positions, from which r²SCAN relaxed it, with its middle held. A reconstruction may have been missed, and no other thickness was tried.", "The values leave out spin–orbit coupling."], "structure": {"cell": {"a": 4.409, "c": 10.61}, "sites": [["La", "2a", 0, 0, 0], ["Ti", "2c", 0, 0.5, 0.25], ["Nb", "2d", 0, 0.5, 0.75], ["Ir", "4e", 0, 0, 0.3742]], "relaxed_in": "r²SCAN", "starting_structure": "a calculated one from the Alexandria database", "slab": {"atoms": 15, "thickness_A": 15.9, "surface_cell": {"a": 4.41, "b": 4.41, "gamma": 90.0}}}, "values": {"mean_surface_energy_J_per_m2": 1.59, "work_function_eV": [4.11, 2.42], "mean_tensile_surface_stress_averaged_over_directions_N_per_m": 1.2, "outer_atoms_move_out_from_slab_middle_A": [{"Ir": -0.11}, {"La": -0.17}]}, "ground_state": {"method": "r²SCAN", "program": "dft", "energy_above_hull_meV_per_atom": 0, "magnetic_order": "none"}, "notes_on_the_results": {"notes": ["Another cut of this face gives 1.65 J/m²."]}, "run_times": {"this_property": ["The learned potential PET-OMat, first guess at the structure, which DFT may not use (5 atoms): 9 s on 4 vCPUs (AMD EPYC).", "The learned potential PET-OMat, screening and relaxations of candidate slabs, 3 runs (at most 112 atoms): from 34 s (1 face) to 3.1 min (13 faces) on 16 vCPUs (AMD EPYC), summing to 4.2 min.", "r²SCAN relaxation in a fixed cell, 5 runs (cell with vacuum): from 24 s (15 atoms, 81 k-points, 5 steps) to 2.9 min (40 atoms, 36 k-points, 6 steps) on 16 vCPUs (AMD EPYC), summing to 6.8 min.", "r²SCAN single point, 7 runs: from 31 s (10 atoms, 1,040 k-points) to 2.5 min (40 atoms, 65 k-points, cell with vacuum) on 16 vCPUs, summing to 8.6 min.", "r²SCAN single point, 3 runs (5 atoms): from 34 s (13×13×13 k-mesh) to 2.3 min (2,184 k-points) on 4 vCPUs (AMD EPYC), summing to 4.5 min.", "Together these used 5.6 vCPU-hours.", "These runs were for 5 cuts of its faces together."]}}